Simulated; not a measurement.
{"film": "amorphous In–Ga–Zn oxide (In:Ga:Zn = 5:1:3)", "defect": "an oxygen vacancy", "series": "Oxygen vacancies in amorphous In–Ga–Zn oxide (In:Ga:Zn = 5:1:3), from site to site", "method": "Plane-wave PAW DFT in our DFT code, at the one k-point (¼, ¼, ¼) and at the film's own fixed lattice. r²SCAN found the structures, with the middle of a smooth cutoff at 330 eV in the searches and then at 540 eV. HSE06, DD-PBE0 and HISS are single points at those structures, at 510 eV. DD-PBE0 has 1/ε∞ = 0.255 of exact exchange, by the film's calculated ε∞, and HISS is a double range-separated hybrid. An even number of electrons was relaxed without spin, and then tested for a lower magnetic state in r²SCAN, but in the hybrids only at saddles with a narrow gap. \"HSE06, relaxed\" is no single point, but has each structure converged again in HSE06. At each charge DFT relaxed starting structures about the site, and for a full shell that stayed there a learned potential proposed more. The lowest form at the site was taken, which needn't be the lowest in the cell. Where hops were searched, it then settled, step by step, into any lower minimum that it reaches with its electrons kept, either over less than 0.2 eV or, if that minimum is no hop away, by a way no higher than its lowest hop. Values are for the settled form unless they say otherwise. A vacancy lies at that O site of the perfect film which is left over when all O are matched to those by the least movement, so it can move while trapped electrons stay on some of the same metals. An ionised one often settles at another site, and its main level then includes that move. Annealing, which wasn't done, would let an ionised one find lower sites and the glass close up further about it, and so raise its levels. A formation energy has the Fermi level at the conduction edge, counts O from ½O₂ and H from ½H₂ at rest, and has Kumagai and Oba's correction for a charge's images. A level (q/q′) is the Fermi level at which those charges tie. Levels are counted from the same method's conduction edge in the perfect cell, with its atoms at rest, so a negative one is in the gap and a positive one in the band. That edge is at Γ, from a 2×2×2 mesh. Electrons that spread over more than a quarter of the atoms are the band's, and give no value. Atoms' shares and charges, lengths and harmonic wavenumbers are r²SCAN's. A free energy adds the ideal gas and three modes for each atom that comes or goes, and no other change in the film's vibrations or edges. To see whether the glass itself had relaxed, each full shell's form was undone, with any missing O put back in the best of up to 25 holes. A form one hop away wasn't, and may include such a gain. It's the end of one of the lowest few hops, and others may end lower. In, Ga and Zn count as bonded to O within 2.65, 2.35 and 2.5 Å, and to H within 2.45, 2.2 and 2.25. A bond to O is broken or made if it passes that by 0.15 Å on both sides. Coordinates are in Å from the O, the vacant site, the H or the middle of two H.", "film's_making": "The film is modelled by 6 cubic, periodic and stoichiometric cells of 168 atoms, with no surface and no hydrogen of their own. A learned potential cooled each from a melt, at 10 K/ps from 1,900 to 700 K, at no pressure. 2 more of this film's cells were dropped for beginning to crystallise. r²SCAN relaxed the cells to zero pressure, though a cube keeps a shear stress of about 1 GPa, and aged them: it put a vacancy (neutral, and +2) or a proton at each O, or a hydride beside each metal atom, relaxed, undid that and relaxed again, and kept any form that was over 0.04 eV lower with no O–O or metal–metal bond. A wider search can still find lower ones. A sputtered or ALD film isn't made so, and its structure may differ.", "known_errors": "At 34 sites r²SCAN's search was repeated with twice the effort and another seed. Of their 60 forms, 49 kept their energy within 0.05 eV. Seven came out lower, by up to 0.4 eV (about 30% of r²SCAN's gap), and four higher, by up to 0.75. Forms in five compositions were relaxed again in cells eight times as large, in r²SCAN at the lower cutoff and with no new search. Some bare vacancies then gave their electrons to the band, and fell by 0.4 to 1.5 eV (30% of r²SCAN's gap or more), so the small cell can hold forms that a film wouldn't. They were all three neutral ones whose filled level lay within 0.3 eV of the conduction edge, three of 13 from there to 0.7, and seven of nine at +1 within 0.6, but none of 13 deeper forms. With electrons kept at the defect, 39 levels moved by 0.05 eV (root mean square; 4% of that gap), and 81 formation energies by 0.06, but 20 others, in which more than five atoms move over 0.5 Å, by 0.18 (15%). At the same structures, 16 r²SCAN levels differed in VASP by 0.04 eV, and 40 formation energies by 0.07 (root mean squares; 3 and 5% of the gap). From each method's conduction edge, 29 levels lay on average 0.57 eV higher in r²SCAN than in the RPA with G₀W₀'s edge, and 0.40 higher in HSE06 (19 and 14% of G₀W₀'s gap). DD-PBE0's and HISS's differed from the RPA's by 2 and 5% of it (root mean squares), though their gaps are 17% wider. Where the ionised vacancy barely stays at its site, how far it settles depends on the search. ", "lab_check": "We found no measured thermodynamic level or formation energy of this defect in an amorphous film, so those and their trends with composition are unchecked. In crystalline ZnO, each method makes the vacancy deep, with no stable +1 charge, as is observed. Its filled level's depth there was 32% (1.0 eV) less than its absorption peak's energy in HSE06, which misses our bar of 0.8 eV, and 9 to 11% less in DD-PBE0 and HISS. With no bar set, 53 neutral vacancies' filled levels in amorphous InGaZnO₄ were compared with the mean optical depths of states in two sorts of transistor, which were put down to vacancies only by comparison with DFT. On average HSE06's were 17 and 31% too shallow, DD-PBE0's 36 and 13% too deep, and HISS's within 15%. HSE06's gap of amorphous InGaZnO₄ is 21% under measured ones, and DD-PBE0's and HISS's are 8 to 9% over.", "cell": {"atoms": "In40 Ga8 Zn24 O96", "side_Å": 13.02, "film's_density_g/cm³": 6.31}, "site": "cell 4, site 84 (In2Zn2), an O that was chosen at random, apart from its cell's others", "that_O_in_the_perfect_film": {"its_metals_(and_how_many_O_each_has)": "Zn at 1.91 Å (4 O), Zn at 1.98 Å (4 O), In at 2.29 Å (6 O), In at 2.50 Å (6 O)", "Bader_charge_e": -1.3, "electron's_potential_energy_over_the_mean_at_O_eV": 0.03, "atoms_within_3.5_Å_xyz": "O 0.00 0.00 0.00; Zn -1.84 -0.50 0.11; Zn 0.26 0.90 1.75; In 0.18 1.89 -1.28; In 2.38 -0.46 -0.61; Zn 0.54 -1.97 1.78; O 0.71 2.57 0.80; O -0.92 0.75 -2.70; O 2.13 1.33 -1.62; O -1.43 -1.83 1.95; O 2.00 -2.29 0.36; O 1.31 -0.40 2.81; O 1.46 -1.55 -2.32; Ga -0.13 -0.94 -3.06; O -1.26 0.94 2.95; O -3.29 0.83 0.35"}, "cell's_gap_eV": {"r²SCAN": 1.19, "HSE06": 2.26, "DD-PBE0": 3.0, "HISS": 3.17, "HSE06, relaxed": 2.32}, "calculated_static_permittivity_in_the_correction": 14.3, "charges": [{"charge": "+2", "starting_structures": "29, of which 4 went to another place or bonding", "film's_change": {"furthest_move": "Zn by 1.90 Å", "move_over_0.5_Å": "3 Zn and 1 O", "bonds_broken": "3 In–O and 5 Zn–O", "bonds_made": "1 In–O and 5 Zn–O"}, "atoms_within_3.5_Å_xyz": "Zn 0.36 1.04 1.99; O 0.66 2.42 0.74; In 0.35 2.19 -1.40; Zn 0.50 -2.01 1.87; In 2.72 -0.46 -0.58; O -0.49 0.91 -2.70; O 2.00 -2.17 0.45; O 2.28 1.42 -1.40; O 1.61 -1.49 -2.20; O 1.31 -0.39 2.81; Ga 0.08 -0.81 -3.02; O -1.43 -1.94 2.03; O -1.37 -1.71 -2.37; O -3.22 0.52 0.02; Zn -2.83 -0.83 -1.49; O -1.25 0.89 2.99", "formation_energy_eV": {"r²SCAN": 2.33, "HSE06": 2.43, "DD-PBE0": 3.09, "HISS": 3.32, "HSE06, relaxed": 2.52}, "of_which_the_images'_correction_in_r²SCAN_eV": 0.31}, {"charge": "+1", "starting_structures": "3, of which 2 gave electrons to the conduction band", "trapped_electrons": {"of_the_highest_filled_level": "Zn with 3 O has 25% (and gains 0.33 e), Zn with 3 O has 14% (and gains 0.19 e)", "closest_of_those_metals": "Zn–Zn at 2.93 Å, against 3.01 in the perfect film"}, "film's_change": {"furthest_move": "In by 0.22 Å"}, "trapped_electrons'_Kohn–Sham_level_eV": {"r²SCAN": -0.54, "HSE06": -1.02, "DD-PBE0": -1.7, "HISS": -1.51, "HSE06, relaxed": -1.02}, "formation_energy_eV": {"r²SCAN": 3.99, "HSE06": 3.96, "DD-PBE0": 4.31, "HISS": 4.68, "HSE06, relaxed": 3.99}, "of_which_the_images'_correction_in_r²SCAN_eV": 0.11}, {"charge": "0", "starting_structures": "44, of which 6 gave electrons to the conduction band", "trapped_electrons": {"of_the_highest_filled_level": "Zn with 3 O has 22% (and gains 0.54 e), Zn with 3 O has 17% (and gains 0.45 e)", "closest_of_those_metals": "Zn–Zn at 2.51 Å, against 3.01 in the perfect film"}, "film's_change": {"furthest_move": "Zn by 0.37 Å"}, "atoms_within_3.5_Å_xyz": "Zn 0.05 0.67 1.53; Zn -1.78 -0.40 0.19; In 0.22 1.99 -1.36; O 0.69 2.45 0.75; In 2.56 -0.49 -0.62; Zn 0.51 -1.99 1.80; O -0.86 0.75 -2.65; O 2.14 1.29 -1.60; O 1.99 -2.26 0.36; O 1.27 -0.38 2.75; O 1.48 -1.53 -2.28; O -1.44 -1.93 2.08; Ga -0.10 -0.94 -3.05; O -1.28 0.92 2.96; O -3.34 0.85 0.35", "trapped_electrons'_Kohn–Sham_level_eV": {"r²SCAN": -0.45, "HSE06": -0.93, "DD-PBE0": -1.61, "HISS": -1.35, "HSE06, relaxed": -0.99}, "formation_energy_eV": {"r²SCAN": 3.84, "HSE06": 3.63, "DD-PBE0": 3.65, "HISS": 4.05, "HSE06, relaxed": 3.62}, "a_lower_form_one_hop_away": {"hop": "the vacancy moves", "barrier_in_r²SCAN_eV": 1.16, "formation_energy_eV": {"r²SCAN": 3.78, "HSE06": 3.54, "DD-PBE0": 3.56, "HISS": 3.9, "HSE06, relaxed": 3.53}}}], "level_(+2/0)_from_the_conduction_edge_eV": {"r²SCAN": 0.75, "HSE06": 0.6, "DD-PBE0": 0.28, "HISS": 0.37, "HSE06, relaxed": 0.55}, "that_level_with_the_lower_forms_one_hop_away_eV": {"r²SCAN": 0.72, "HSE06": 0.55, "DD-PBE0": 0.23, "HISS": 0.29, "HSE06, relaxed": 0.51}, "stable_charge_at_the_conduction_edge,_before_any_hop": {"r²SCAN": "+2", "HSE06": "+2", "DD-PBE0": "+2", "HISS": "+2", "HSE06, relaxed": "+2"}, "those_methods_agree_on_it": true, "levels_with_every_charge_at_the_chosen_site_eV": {"(+2/+1)": {"r²SCAN": 1.65, "HSE06": 1.53, "DD-PBE0": 1.22, "HISS": 1.36, "HSE06, relaxed": 1.47}, "(+1/0)": {"r²SCAN": -0.14, "HSE06": -0.34, "DD-PBE0": -0.66, "HISS": -0.63, "HSE06, relaxed": -0.37}}, "correlation_energy_U_there,_the_second_electron's_level_less_the_first's_eV": {"r²SCAN": -1.79, "HSE06": -1.87, "DD-PBE0": -1.88, "HISS": -1.99, "HSE06, relaxed": -1.84}, "notes": ["At charge +2, the film doesn't go back once the defect is undone, but in r²SCAN stays 0.09 eV over where it began.", "At charge +1, in r²SCAN, the highest filled level lies over the conduction edge or within 0.6 eV of it, so in a larger cell the band may take its electrons.", "At charge 0, r²SCAN's search found a way under 0.2 eV high on which it gives electrons to the conduction band."], "note_on_the_runs": "A run of rough relaxations has up to four, with the time of all and the steps of the longest.", "run_times": ["rough r²SCAN relaxations of a search, in our DFT code, 36 runs (167 to 168 atoms): 61 to 590 s each on 8 vCPUs (AMD EPYC, Intel Xeon).", "relaxations with a learned potential, and not DFT, 2 runs (167 atoms): 6 to 7 s each on one shared H100.", "r²SCAN relaxation and single point, in our DFT code, 4 runs (167 to 168 atoms): 181 to 278 s each on 8 vCPUs (AMD EPYC).", "single points in HSE06, DD-PBE0, HISS, with the search for lower states, in our DFT code, 4 runs (167 to 168 atoms): 36 to 91 s each on one H200.", "HSE06 relaxation and single point, in our DFT code, 4 runs (167 to 168 atoms): 20 to 48 s each on one H200.", "rough r²SCAN relaxations of a search, in our DFT code (167 atoms): 799 s on 4 vCPUs (Intel Xeon).", "the molecule O₂ in each method, in our DFT code (2 atoms): 43 s on one H200.", "r²SCAN force constants by finite differences, in our DFT code (168 atoms): 183 s on 8 vCPUs (AMD EPYC).", "rough r²SCAN relaxations of a search, in our DFT code (168 atoms): 12 s on one H200.", "r²SCAN relaxation and single point, in our DFT code (168 atoms): 15 s on one H200.", "single points in r²SCAN, HSE06, DD-PBE0, HISS, with the search for lower states, in our DFT code (168 atoms): 146 s on one H200.", "single points in HSE06, with the search for lower states, in our DFT code (168 atoms): 41 s on one H200."]}